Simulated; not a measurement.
{"formula": "VNi4Zn", "space_group": "C2/m", "property": "orbital make-up of the electronic states", "method": {"name": "r²SCAN, with Löwdin's projections of the states", "program": "our DFT code", "known_error": "In our tests on 61 crystals, our DFT code and VASP agreed within 0.05 eV on a centre and 1 point on a share nine times in ten, but another choice of orbitals often changes a share by 10 to 60% of itself, and typically moves a centre by 0.1 eV, or by 0.3 for an early metal's d and 0.7 for a metal's p."}, "notes": ["Our DFT code projects the states on free atoms' orbitals, made orthogonal by Löwdin's method, and our own script averages over energy, so counts and shares are approximate.", "A shell's centre is the mean energy of the middle 80% of its filled states, over all its element's atoms, and its marks are the means around their 10% and 90% points. Its count includes its share of the bonds, so a formally empty shell has one too.", "In our tests against measurement (in arXiv:1505.05245 and arXiv:2007.11150), r²SCAN put the d states of Zn and Cd 1.6 to 3.2 eV too high.", "Energies are from the Fermi level, and states are counted down to −12 eV, or −17 for V 3d and Zn 3d. A shell may have gaps between its marks, so its centre is a mean and needn't be a level. Weight in a distant band can pull a mark far out, and the centre too.", "Densities of states are of both spins, and are converged to about 5%, except beside narrow peaks and in dips. Those at the Fermi level are averaged over about 0.1 eV, so beside a steep edge they take in its tail.", "The rest of the states lies in shells that aren't named, such as most elements' outer s, or in no orbital, as between the atoms. Most metals' empty p shells aren't projected on, so their neighbours' counts and shares take in part of that weight."], "structure": {"cell": {"a": 8.379, "b": 2.513, "c": 7.005, "beta": 114.87}, "sites": [["V", "2a", 0, 0, 0], ["Ni", "4i", 0.3287, 0, 0.1641], ["Ni", "4i", 0.3336, 0, 0.6668], ["Zn", "2c", 0, 0, 0.5]], "relaxed_in": "r²SCAN", "starting_structure": "a calculated one from the Alexandria database"}, "values": {"filled_shells": {"V 3d": {"electrons_per_atom": 4.0, "centre_eV": -2.26, "lower_mark_eV": -4.2, "upper_mark_eV": -0.4}, "Ni 3d": {"electrons_per_atom": 8.9, "centre_eV": -1.95, "lower_mark_eV": -3.7, "upper_mark_eV": -0.5}, "Zn 3d": {"electrons_per_atom": 10.0, "centre_eV": -7.41, "lower_mark_eV": -7.8, "upper_mark_eV": -6.6}}, "states_at_the_fermi_level_per_eV_per_atom": 0.8, "mean_states_per_eV_per_atom_in_ranges_from_the_fermi_level": {"−1.5 to 0 eV": 1.75, "−0.3 to 0 eV": 1.0, "0 to 0.3 eV": 0.7, "0 to 1.5 eV": 0.69}, "shares_at_the_fermi_level_percent": {"Ni 3d": 60, "V 3d": 26, "the rest": 13}, "states_at_the_fermi_level_per_eV_per_atom_of_its_element": {"V 3d": 1.25, "Ni 3d": 0.72, "Zn 3d": 0.021}}, "ground_state": {"method": "r²SCAN", "program": "our DFT code", "energy_above_hull_meV_per_atom": 91, "magnetic_order": "none"}, "notes_on_the_results": {"notes": ["Within 1.5 eV of the Fermi level the density of states, per eV and atom and averaged over about 0.1 eV, is highest (2.36) at −0.65 eV. Within 1.5 eV of the Fermi level it is lowest (0.55) at +0.75 eV."]}, "run_times": {"this_property": ["Our DFT code, r²SCAN single point with density of states (6 atoms, 15×15×15 k-mesh, 28×28×28 k-mesh for the density of states): 2.0 min on 16 vCPUs (AMD EPYC)."]}}